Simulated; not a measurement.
{"formula": "Sc7BCl12", "space_group": "R3", "property": "Bader charges", "method": {"name": "r²SCAN, with Bader's analysis of the density", "program": "our DFT code", "known_error": "In our tests on over 100 crystals, our DFT code's and VASP's mean charges of an element differed by 0.01 e in the median, and by about 0.3 e at most, in perchlorates, where our DFT code's match a calculation with all the electrons."}, "notes": ["Sites are numbered by element in the order of the structure's list, and are given only where an element's atoms differ by 0.05 e or more.", "A Bader charge is not an oxidation state: in a salt it's usually smaller, and in an alloy it also counts how the atoms share the space.", "Our own script averages the atoms' charges, and gives any maximum of the density on a bond between two like atoms of a non-metal or metalloid to those atoms.", "The remaining notes are on the crystal's structure and ground state.", "r²SCAN can choose the wrong magnetic order, or give one to a crystal that really has none."], "caution": "The crystal's structure or ground state is in some doubt; see the notes after the results.", "structure": {"cell": {"a": 13.091, "c": 8.915}, "sites": [["Sc", "3a", 0, 0, 0], ["Sc", "9b", 0.0445, 0.164, 0.3705], ["Sc", "9b", 0.1608, 0.1173, 0.6695], ["B", "3a", 0, 0, 0.5155], ["Cl", "9b", 0.0243, 0.5869, 0.1785], ["Cl", "9b", 0.0512, 0.1839, 0.8521], ["Cl", "9b", 0.1063, 0.3575, 0.1896], ["Cl", "9b", 0.1734, 0.1251, 0.1809]], "relaxed_in": "r²SCAN", "starting_structure": "a measured one from the Crystallography Open Database"}, "values": {"mean_charges_e": {"Sc": 1.69, "B": -2.52, "Cl": -0.77}, "charges_of_unlike_sites_e": {"Sc1": 1.73, "Sc2": 1.7, "Sc3": 1.66}, "mean_basin_volumes_Å3": {"Sc": 11.0, "B": 21.4, "Cl": 28.5}}, "ground_state": {"method": "r²SCAN", "program": "our DFT code", "energy_above_hull_meV_per_atom": 0, "magnetic_order": "antiferromagnetic"}, "notes_on_the_results": {"notes": ["The remaining notes are on the crystal's structure and ground state.", "The crystal's relaxation began in space group R-3 with 20 atoms in the primitive cell, and didn't keep that symmetry.", "Without a U, the gap in r²SCAN of a compound with moments on an open d shell can be several times too narrow."]}, "run_times": {"this_property": ["Our DFT code, r²SCAN single point with Bader charges (40 atoms, 108 k-points, spin-polarised): 1.8 min on 16 vCPUs (AMD EPYC)."]}}